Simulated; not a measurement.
{"series": "Ir adatoms on faces of Ir", "what_changes": "the face", "about": "These values are gathered from the members' own records, and the series may have further members that aren't given here. A pair of members is compared in the methods that have both. The methods disagree on it if two put it in opposite orders, each by more than any stated margin, and it's otherwise too close to tell if one is within that margin. Signs are counted likewise. A percentage is null where the mean size is within the margin. Agreement between methods doesn't show that they're right.", "quantities": [{"quantity": "barrier for hopping, in the easiest direction, in eV", "methods_and_checks": ["Plane-wave PAW in the DFT code. Sites and paths were searched on a learned potential that was corrected to each member's first method, and were converged in every semilocal one, while any hybrid's values are single points. A barrier for hopping is the highest saddle on the lowest route that was found from the adatom's lowest site to a copy of it, less that site's energy. On flat faces, mostly of metals, r²SCAN+rVV10's barriers have a median error of 26% against 87 measurements, which misses our mark of 20%."], "members": [{"member": "Ir(100)", "r²SCAN+rVV10": 1.238, "PBEsol": 1.228, "RPBE": 1.069}, {"member": "Ir(110)", "note": "Its own record lists a doubt.", "PBEsol": 1.075, "r²SCAN+rVV10": 1.062, "RPBE": 0.939}, {"member": "Ir(111)", "r²SCAN+rVV10": 0.352, "PBEsol": 0.399, "RPBE": 0.367}], "agreement": {"margin": 0.02, "all methods": {"on_each_member's_sign": {"agree": 3, "disagree": 0}, "on_each_pair's_order": {"agree": 3, "disagree": 0}}, "PBEsol against r²SCAN+rVV10": {"on_each_member's_sign": {"agree": 3, "disagree": 0}, "on_each_pair's_order": {"agree": 3, "disagree": 0}, "mean_difference": 0.0167, "mean_absolute_difference_as_percent_of_the_mean_size": 2.6, "mean_absolute_difference_in_changes_between_members_as_percent_of_their_mean_size": 6.4}, "RPBE against r²SCAN+rVV10": {"on_each_member's_sign": {"agree": 3, "disagree": 0}, "on_each_pair's_order": {"agree": 3, "disagree": 0}, "mean_difference": -0.0923, "mean_absolute_difference_as_percent_of_the_mean_size": 11.6, "mean_absolute_difference_in_changes_between_members_as_percent_of_their_mean_size": 20.8}}}, {"quantity": "barrier for exchange with a surface atom, in eV", "methods_and_checks": ["Plane-wave PAW in the DFT code. Sites and paths were searched on a learned potential that was corrected to each member's first method, and were converged in every semilocal one, while any hybrid's values are single points. In an exchange the adatom takes a surface atom's place, and that atom becomes the adatom. On flat faces, mostly of metals, r²SCAN+rVV10's barriers have a median error of 26% against 87 measurements, which misses our mark of 20%."], "members": [{"member": "Ir(100)", "r²SCAN+rVV10": 0.594, "PBEsol": 0.709, "RPBE": 0.53}, {"member": "Ir(110)", "note": "Its own record lists a doubt.", "PBEsol": 1.06, "r²SCAN+rVV10": 0.968, "RPBE": 0.922}], "agreement": {"margin": 0.02, "all methods": {"on_each_member's_sign": {"agree": 2, "disagree": 0}, "on_each_pair's_order": {"agree": 1, "disagree": 0}}, "PBEsol against r²SCAN+rVV10": {"on_each_member's_sign": {"agree": 2, "disagree": 0}, "on_each_pair's_order": {"agree": 1, "disagree": 0}, "mean_difference": 0.104, "mean_absolute_difference_as_percent_of_the_mean_size": 13.3, "mean_absolute_difference_in_changes_between_members_as_percent_of_their_mean_size": 6.1}, "RPBE against r²SCAN+rVV10": {"on_each_member's_sign": {"agree": 2, "disagree": 0}, "on_each_pair's_order": {"agree": 1, "disagree": 0}, "mean_difference": -0.055, "mean_absolute_difference_as_percent_of_the_mean_size": 7.0, "mean_absolute_difference_in_changes_between_members_as_percent_of_their_mean_size": 4.8}}}, {"quantity": "adsorption energy, in eV", "methods_and_checks": ["Plane-wave PAW in the DFT code. Sites and paths were searched on a learned potential that was corrected to each member's first method, and were converged in every semilocal one, while any hybrid's values are single points. An adsorption energy is from the clean slab and the free atom, and is negative where the atom binds. Against 26 measured adsorption energies of metal atoms, nearly all on metals, r²SCAN+rVV10's median error is 26% (0.53 eV; always guessing the measured median gives 15%), and it binds too strongly in 21. That misses our mark of 10%."], "members": [{"member": "Ir(100)", "r²SCAN+rVV10": -6.714, "PBEsol": -7.393, "RPBE": -5.837}, {"member": "Ir(110)", "note": "Its own record lists a doubt.", "PBEsol": -7.646, "r²SCAN+rVV10": -6.842, "RPBE": -5.958}, {"member": "Ir(111)", "r²SCAN+rVV10": -5.42, "PBEsol": -6.134, "RPBE": -4.722}], "agreement": {"margin": 0.02, "all methods": {"on_each_member's_sign": {"agree": 3, "disagree": 0}, "on_each_pair's_order": {"agree": 3, "disagree": 0}}, "PBEsol against r²SCAN+rVV10": {"on_each_member's_sign": {"agree": 3, "disagree": 0}, "on_each_pair's_order": {"agree": 3, "disagree": 0}, "mean_difference": -0.732, "mean_absolute_difference_as_percent_of_the_mean_size": 11.6, "mean_absolute_difference_in_changes_between_members_as_percent_of_their_mean_size": 8.8}, "RPBE against r²SCAN+rVV10": {"on_each_member's_sign": {"agree": 3, "disagree": 0}, "on_each_pair's_order": {"agree": 3, "disagree": 0}, "mean_difference": 0.82, "mean_absolute_difference_as_percent_of_the_mean_size": 13.0, "mean_absolute_difference_in_changes_between_members_as_percent_of_their_mean_size": 13.1}}}]}